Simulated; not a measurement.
{"formula": "CaSiAs2", "space_group": "I-42d", "property": "lattice thermal conductivity", "of": {"temperature_K": 300}, "method": {"name": "harmonic phonons by finite displacements in r²SCAN", "program": "Our DFT code for the forces and phonopy 4.13 for the interpolation, with our own scripts for the force constants and sums", "known_error": "In our tests of r²SCAN, 11 of 136 crystals with a measured structure had an imaginary mode, and in 7 crystals whose lowest mode was at 20i to 73i cm⁻¹, VASP's lay within 9 cm⁻¹ of it."}, "notes": ["Wavevectors q are in the reciprocal axes of the conventional cell.", "The remaining notes are on the crystal's structure and ground state.", "The gap in r²SCAN is typically 20 to 30% too narrow, by our tests."], "structure": {"cell": {"a": 6.816, "c": 8.319}, "sites": [["Ca", "4a", 0, 0, 0], ["Si", "4b", 0, 0, 0.5], ["As", "8d", 0.322, 0.25, 0.125]], "relaxed_in": "r²SCAN", "starting_structure": "a calculated one from the Alexandria database"}, "values": {"conductivity_W_per_m_K": null}, "ground_state": {"method": "r²SCAN", "program": "our DFT code", "energy_above_hull_meV_per_atom": 73, "magnetic_order": "none"}, "notes_on_the_results": {"notes": ["No conductivity was calculated, since the Boltzmann equation needs every phonon to be real.", "There are imaginary modes at 3 of the 4 wavevectors that were calculated. The lowest calculated mode is 52i cm⁻¹ at the zone-boundary point q = (0, 0, 1). It has 80% of its kinetic energy on As and 19% on Ca. So the crystal would distort at 0 K, unless zero-point motion prevents it. Heat can make such a structure stable, which harmonic phonons can't show."]}, "run_times": {"this_property": ["Our DFT code, r²SCAN single point, 9 runs (8 atoms, 128 k-points): 20 to 66 s each on 4 vCPUs (Intel Xeon), summing to 6.1 min.", "Our DFT code, r²SCAN single point, 22 runs (16 atoms, 64 k-points): 13 to 21 s each on 16 vCPUs (Intel Xeon), summing to 6.1 min.", "Our DFT code, r²SCAN DFPT permittivity and Born charges with their ground state (8 atoms, 72 k-points, further k-points of its own for the field's response): 74 s on 4 vCPUs (Intel Xeon).", "phonopy, phonon spectrum and thermal properties from given force constants (8 atoms): 3 s on 4 vCPUs (AMD EPYC).", "phonopy, phonon density of states from given force constants (8 atoms): 2 s on 4 vCPUs (AMD EPYC).", "Together these used 2.1 vCPU-hours."]}}